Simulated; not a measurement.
{"formula": "K2PaPuO6", "space_group": "P4/mmm", "property": "Bader charges", "method": {"name": "r²SCAN+U (U = 1 eV on Pu), with Bader's analysis of the density", "program": "our DFT code", "known_error": "In our tests on over 100 crystals, our DFT code's and VASP's mean charges of an element differed by 0.01 e in the median, and by about 0.3 e at most, in perchlorates, where our DFT code's match a calculation with all the electrons."}, "notes": ["Sites are numbered by element in the order of the structure's list, and are given only where an element's atoms differ by 0.05 e or more.", "A Bader charge is not an oxidation state: in a salt it's usually smaller, and in an alloy it also counts how the atoms share the space.", "Our own script averages the atoms' charges, and gives any maximum of the density on a bond between two like atoms of a non-metal or metalloid to those atoms.", "The values leave out spin–orbit coupling.", "The remaining notes are on the crystal's structure and ground state.", "Few compounds of Pa have been made, so a missing competing phase is likelier than usual.", "With spin–orbit coupling a gap in r²SCAN+U is usually too narrow, so it needn't be nearer the real one than the gap without.", "r²SCAN+U can choose the wrong magnetic order, or give one to a crystal that really has none."], "caution": "The crystal's structure or ground state is in some doubt; see the notes after the results.", "values": {"mean_charges_e": {"K": 0.85, "Pa": 2.97, "Pu": 2.63, "O": -1.22}, "charges_of_unlike_sites_e": {"O1": -1.18, "O2": -1.26, "O3": -1.21}, "mean_basin_volumes_Å3": {"K": 18.5, "Pa": 15.5, "Pu": 14.7, "O": 15.5}}, "structure": {"cell": {"a": 4.314, "c": 8.613}, "sites": [["K", "2g", 0, 0, 0.2591], ["Pa", "1c", 0.5, 0.5, 0], ["Pu", "1d", 0.5, 0.5, 0.5], ["O", "2e", 0, 0.5, 0.5], ["O", "2f", 0, 0.5, 0], ["O", "2h", 0.5, 0.5, 0.2536]], "relaxed_in": "r²SCAN+U (U = 1 eV on Pu)", "starting_structure": "a calculated one from the Alexandria database"}, "ground_state": {"method": "r²SCAN+U", "program": "our DFT code", "energy_above_hull_meV_per_atom": 15, "magnetic_order": "antiferromagnetic"}, "notes_on_the_results": {"notes": ["The remaining notes are on the crystal's structure and ground state.", "The ground state's moments on plutonium are the spins alone, without the orbital moments that spin–orbit coupling brings. The real moments on plutonium, and their order, may be quite different, or they may vanish."]}, "run_times": {"this_property": ["Our DFT code, r²SCAN+U single point with Bader charges (20 atoms, 147 k-points, spin-polarised): 35 s on 16 vCPUs (Intel Xeon)."]}}